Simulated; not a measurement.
{"formula": "Rb4Cu3HgF12", "space_group": "Im-3m", "property": "magnetic ground state among collinear orders", "method": {"name": "r²SCAN", "program": "dft", "known_error": "On oxides and halides that come out as metals without a U in our tests, it told rightly whether a magnet has a net moment or is an antiferromagnet in 25 of 44, and gave moments to 32 of 38 that have no magnetic order. Its competing phases and elements may have used any of our builds. Put on one zero, their energies agreed within 0.13 meV per atom in nine of ten, but about one magnetic run in fifty ended in another state."}, "notes": ["The moments are spins alone, and a site's is that within a sphere whose radius is about 0.4 of its atom's shortest bond.", "A label such as F1 counts that element's sites, in the structure's order.", "The values with spin–orbit coupling rest on a further run, with no atom moved and the spins started along c. All the others leave it out.", "Without a U, r²SCAN can turn an insulating oxide or halide with moments into a metal.", "r²SCAN can give a metal moments that are too large, or that the real one lacks, and can choose the wrong order."], "caution": "Some of these results are doubtful; see the notes after them.", "values": {"magnetic_order": "ferromagnetic", "kind_of_order_is_decided_in_this_method": true, "net_moment_μB_per_formula_unit": 3.0, "magnetisation_T": 0.12, "site_moments_μB": {"Cu": 0.76, "F1": 0.07, "F2": 0.05}, "spin_polarisation_at_fermi_level_percent": -100, "whole_band_gap_of_the_insulating_spin_eV": 2.05, "with_spin_orbit": {"sizes_of_spin_moments_μB": {"Cu": 0.76}, "net_spin_moment_μB_per_formula_unit": 2.99}, "without_it_on_the_same_k_points": {"sizes_of_spin_moments_μB": {"Cu": 0.77}, "net_spin_moment_μB_per_formula_unit": 3.0}, "list_of_orders": [{"order": "parallel spins", "energy_meV_per_magnetic_atom": 0}, {"order": "spins opposed in 1/6 of the Cu–Cu pairs at 4.19 Å and 1/3 at 5.92 Å", "energy_meV_per_magnetic_atom": 7.3}, {"order": "spins opposed in 1/3 of the Cu–Cu pairs at 4.19 Å and half at 5.92 Å", "energy_meV_per_magnetic_atom": 16.6}, {"order": "spins opposed in 1/3 of the Cu–Cu pairs at 4.19 Å and 2/3 at 5.92 Å", "energy_meV_per_magnetic_atom": 31}, {"order": "spins opposed in all of the Cu–Cu pairs at 4.19 Å and none at 5.92 Å", "energy_meV_per_magnetic_atom": 61}]}, "structure": {"cell": {"a": 8.379}, "sites": [["Rb", "8c", 0.25, 0.25, 0.25], ["Cu", "6b", 0, 0.5, 0.5], ["Hg", "2a", 0, 0, 0], ["F", "12d", 0.25, 0, 0.5], ["F", "12e", 0.2714, 0, 0]], "relaxed_in": "r²SCAN", "starting_structure": "a calculated one from the Alexandria database"}, "ground_state": {"method": "r²SCAN", "program": "dft", "energy_above_hull_meV_per_atom": 29}, "notes_on_the_results": {"notes": ["By their coarse meshes of k-points, the list's energies can be several meV off.", "The polarisation is averaged over about 0.1 eV, and is negative since it favours the minority spin.", "The pairs that F bridges at over 140° are Cu–F–Cu at 4.19 Å (180°).", "This is the lowest state found from seven collinear starts. The list's distances and energies, per Cu, are from rougher runs with fewer k-points, on the structure relaxed from parallel spins. With the full k-points, and relaxed only where that promised a gain, the best other state of short period (spins opposed in 1/3 of the pairs at 4.19 Å and half at 5.92 Å) lies 23 meV per Cu higher. An order that turns over less often, as with two layers up and two down, or unevenly, as with one spin in four, lies closer to parallel spins, at +12.4 meV per Cu with the full k-points, but isn't counted as the best other state. The list leaves out further states, from +37 up.", "The Cu ions lie on a symmetry axis and, by a rough count from the net moment, may have their d level partly filled, and no run started from a Jahn–Teller distortion that alternates from ion to ion. So r²SCAN could have missed a gap that needs such a distortion, or an order of the orbitals or charges.", "The ground state's Fermi level lies about 0.9 eV below a gap of about 0.5 eV, with 3 holes between them for every 20 atoms. It is a half-metal, with its gap in the majority spin."]}}